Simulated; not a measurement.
{"formula": "Y2WIr3", "space_group": "P6_3/mmc", "property": "electric field gradients and quadrupole couplings", "method": {"name": "r²SCAN", "program": "dft", "known_error": "These runs use's own PAW data, which differ from the ground state's."}, "notes": ["The gradients are for atoms at rest. Vzz is the tensor's principal value of largest size. A coupling is the size of eQVzz/h, for the isotope's tabulated quadrupole moment Q (Stone, IAEA, INDC(NDS)-0833, 2021).", "Spin–orbit coupling is left out, which can move the gradients at and beside W and Ir. In our tests it moved some heavy elements' by next to nothing, and Bi's in Bi₂Se₃ by over half.", "We haven't compared a gradient at W with measurement, so the known error doesn't cover it."], "caution": "Some of these results are doubtful; see the notes after them.", "structure": {"cell": {"a": 5.54, "c": 8.252}, "sites": [["Y", "4f", "1/3", "2/3", 0.0635], ["W", "2a", 0, 0, 0], ["Ir", "6h", 0.8295, 0.659, 0.25]], "relaxed_in": "r²SCAN", "starting_structure": "a guess, made by putting other elements into another crystal's structure, and relaxing or resizing it with learned potentials"}, "values": {"sites": {"Y": {"Vzz_1e21_V_per_m2": 3.23, "asymmetry": 0.0}, "W": {"Vzz_1e21_V_per_m2": -27.2, "asymmetry": 0.0}, "Ir": {"Vzz_1e21_V_per_m2": -14.0, "asymmetry": 0.6, "Vzz_axis": "at right angles to c", "isotope": "191Ir", "quadrupole_coupling_size_MHz": 277, "highest_NQR_line_MHz": 147}}}, "ground_state": {"method": "r²SCAN", "program": "dft", "energy_above_hull_meV_per_atom": 0, "magnetic_order": "none"}, "notes_on_the_results": {"notes": ["At Ir, a coarser mesh of k-points changes the gradient by 6%.", "By Löwdin's projections in the DFT code, Ir's d orbitals hold 7.95 electrons, and dxy + dx²−y² − (dxz + dyz)/2 − dz² is +0.14, with z along the axis of Vzz. These counts move charge from anions to cations, so they compare only between sites with like neighbours, and to about 0.03 electron. A positive imbalance makes Vzz more positive, but uneven p orbitals, which aren't counted, often outweigh it.", "The gradient at Ir is less sure than the known error says.", "At Y and W, a coarser mesh of k-points may change the gradient by up to a quarter, or by 0.04 × 10²¹ V/m² where it is small."]}, "run_times": {"this_property": ["r²SCAN single point with electric field gradients (12 atoms, 1,152 k-points): 87 s on 4 vCPUs (Intel Xeon).", "r²SCAN single point with electric field gradients on a coarser k-mesh as a check (12 atoms, 486 k-points): 24 s on 4 vCPUs (Intel Xeon).", "r²SCAN single point (12 atoms, 486 k-points): 36 s on 4 vCPUs (Intel Xeon).", "Together these used 9.8 vCPU-minutes."]}}